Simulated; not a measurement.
{"formula": "Sc3RuPd2", "space_group": "P4/mmm", "property": "Mössbauer parameters", "of": {"nucleus": "99Ru"}, "method": {"name": "r²SCAN", "program": "dft", "known_error": "In our tests its isomer shifts missed 11 measured ones by 0.06 mm/s on average, of a range of 1.9."}, "notes": ["The parameters are for atoms at rest. Velocities are for the γ ray of 89.4 keV. The coupling is eQVzz, for the excited level's tabulated quadrupole moment Q of +231 mb (Stone, IAEA, INDC(NDS)-0833, 2021).", "The isomer shift is against Ru metal, from the density at the nucleus by a straight line that is fitted to the measured shifts of 11 sites. Four of those are complex ions, which we calculated in salts of our own choice. We haven't compared this nucleus's calculated couplings with measured ones."], "structure": {"cell": {"a": 3.262, "c": 9.744}, "sites": [["Sc", "1a", 0, 0, 0], ["Sc", "2g", 0, 0, 0.3434], ["Ru", "1d", 0.5, 0.5, 0.5], ["Pd", "2h", 0.5, 0.5, 0.1659]], "relaxed_in": "r²SCAN", "starting_structure": "a calculated one from the Alexandria database"}, "values": {"sites": {"Ru": {"isomer_shift_mm_per_s": -0.08, "quadrupole_coupling_mm_per_s": 0.45, "Vzz_1e21_V_per_m2": 5.75, "asymmetry": 0, "Vzz_axis": "along c"}}}, "ground_state": {"method": "r²SCAN", "program": "dft", "energy_above_hull_meV_per_atom": 7, "magnetic_order": "none"}, "notes_on_the_results": {"notes": ["By Löwdin's projections, Ru's d orbitals hold 7.58 electrons, and dxy + dx²−y² − (dxz + dyz)/2 − dz² is −0.08, with z along the axis of Vzz. These counts move charge from anions to cations, so they compare only between sites with like neighbours, and to about 0.03 electron. A positive imbalance makes Vzz more positive, but uneven p orbitals, which aren't counted, often outweigh it."]}, "run_times": {"this_property": ["r²SCAN single point with electric field gradients (6 atoms, 3,888 k-points): 12 s on 16 vCPUs (AMD EPYC).", "r²SCAN single point with electric field gradients (6 atoms, 1,800 k-points): 16 s on 4 vCPUs (AMD EPYC).", "r²SCAN single point (6 atoms, 864 k-points): 14 s on 4 vCPUs (AMD EPYC).", "Together these used 5.2 vCPU-minutes."]}}